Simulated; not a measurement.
{"formula": "Li2Si", "space_group": "R-3m", "property": "relaxed structure and formation energy", "method": {"name": "r²SCAN", "program": "dft", "known_error": "On alloys and other crystals with few anions or none in our tests, it missed measured formation enthalpies by 0.05 eV per atom and volumes by 1.5% on average. Its competing phases and elements may have used one too. Put on one zero, their energies agreed within 0.13 meV per atom in nine of ten, but about one magnetic run in fifty ended in another state."}, "notes": ["A learned potential took the relaxation's first steps, and DFT finished it. No distortion of lower symmetry was looked for, except any that an order of spins or orbitals brings, so the crystal may be unstable against one.", "The hull is built from a list of measured and predicted phases of these elements, in the same method. Most of those were relaxed by a learned potential and then loosely by DFT, which in a few left the potential's cell as it was.", "The states at the Fermi level are averaged over about 0.1 eV.", "A label such as Li1 counts that element's sites, in the structure's order.", "The formation energy is relative to bcc Li and diamond Si.", "A real form can lie above another if it is made at high pressure or temperature. DFT can also misrank two forms, as r²SCAN puts rutile above anatase, and hcp Co above bcc."], "values": {"formation_energy_eV_per_atom": -0.233, "energy_above_hull_meV_per_atom": 37, "cohesive_energy_eV_per_atom": 2.84, "band_gap_eV": 0.0, "states_at_fermi_level_per_eV_per_atom": 0.17, "unenhanced_sommerfeld_coefficient_mJ_per_K2_per_mol_of_atoms": 0.4, "density_g_per_cm3": 1.38, "volume_Å3_per_atom": 16.77, "magnetic_order": "none", "dimensions_of_bonding": 3, "is_polar": false, "nearest_neighbours_Å": {"Si–Si": 2.27, "Li–Si": 2.61}, "neighbours": {"Li1": "6 Si (3 at 2.61 and 3 at 2.94 Å) and 7 Li (3 at 2.63, 1 at 2.77 and 3 at 3.19 Å)", "Li2": "4 Si (1 at 2.66 and 3 at 2.80 Å) and 7 Li (1 at 2.77, 3 at 2.88 and 3 at 3.19 Å)", "Si": "1 Si at 2.27 Å and 10 Li at 2.61 to 2.94 Å"}, "lowest_mixture_of_other_formulas": [{"formula": "Li7Si3", "space_group": "P3_212", "share_of_atoms": 0.513, "formation_energy_eV_per_atom": -0.28, "structure_is_from": "the Materials Project"}, {"formula": "Li12Si7", "space_group": "Pnma", "share_of_atoms": 0.487, "formation_energy_eV_per_atom": -0.26, "structure_is_from": "the Materials Project"}], "energy_above_that_mixture_meV_per_atom": 37}, "measured": ["Measured on Li2Si (C2/m): density 1.364 g/cm³."], "structure": {"cell": {"a": 4.343, "c": 18.48}, "sites": [["Li", "6c", 0, 0, 0.1448], ["Li", "6c", 0, 0, 0.2949], ["Si", "6c", 0, 0, 0.4387]], "relaxed_in": "r²SCAN", "before_relaxation": {"source": "a calculated one from the Materials Project", "space_group": "R-3m", "cell": {"a": 4.342, "c": 18.397}, "sites": [["Li", "6c", 0, 0, 0.141], ["Li", "6c", 0, 0, 0.295], ["Si", "6c", 0, 0, 0.4385]]}}, "notes_on_the_results": {"notes": ["Another structure of this formula, one from OQMD in space group C2/m, lies 32 meV per atom below the crystal. That structure has a formation energy of −0.265 eV per atom and 15.4 Å³ per atom, and is listed with 12 atoms in its primitive cell. On its own mesh of k-points, that structure's gap is zero in r²SCAN.", "The relaxed crystal is itself among the listed phases, one from the Materials Project, and the Materials Project or the COD lists a sample in its space group.", "No moments survive from a start with parallel spins."]}, "run_times": {"relaxation_and_ground_state": ["r²SCAN single point, 4 runs (6 atoms): from 3 s (320 k-points, light settings) to 9 s (1,323 k-points) on 4 vCPUs (Intel Xeon), summing to 21 s.", "r²SCAN relaxation (6 atoms, 392 k-points, 6 steps): 6 s on 4 vCPUs (Intel Xeon 6975P-C).", "r²SCAN single point with band energies (6 atoms, 500 k-points, bands at 278 k-points): 6 s on 4 vCPUs (Intel Xeon 6975P-C).", "Together these used 2.2 vCPU-minutes."]}}